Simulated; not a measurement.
{"formula": "Cs2NaIrF6", "space_group": "Fm-3m", "property": "spin–orbit splittings at the band edges", "method": {"name": "r²SCAN with spin–orbit coupling", "program": "dft", "known_error": "In our tests on 11 semiconductors with no atom heavier than tellurium, r²SCAN's split-off energies were typically 5% under the measured ones (in Carrier and Wei, arXiv:cond-mat/0403409), while its gaps are usually too narrow, and its spin splittings have had only one test against measurement (Sakano et al., arXiv:1205.3005)."}, "notes": ["The bands, and so the gap, were made self-consistent with spin–orbit coupling, with no atom moved.", "The crystal has an inversion, which with time reversal keeps every level twofold, so no band's spins are split.", "The remaining notes are on the crystal's structure and ground state.", "In our tests on compounds of Rh, Ir, Pd, Pt or Au with oxygen or a halogen, the gap in r²SCAN was typically 30 to 50% narrower than HSE06's, which may itself be too wide.", "With spin–orbit coupling a gap in r²SCAN is usually too narrow, so it needn't be nearer the real one than the gap without."], "values": {"r²SCAN_gap_without_the_coupling_eV": 2.84, "r²SCAN_gap_with_the_coupling_eV": 2.53, "valence_top_at": "X", "conduction_bottom_at": "X", "valence_split_off_energy_eV": 0.75, "valence_spin_splitting_meV": 0, "valence_spin_splitting_coefficient_α_eV_Å": 0, "conduction_spin_splitting_meV": 0, "conduction_spin_splitting_coefficient_α_eV_Å": 0}, "structure": {"cell": {"a": 8.751}, "sites": [["Cs", "8c", 0.25, 0.25, 0.25], ["Na", "4a", 0, 0, 0], ["Ir", "4b", 0.5, 0.5, 0.5], ["F", "24e", 0.268, 0, 0]], "relaxed_in": "r²SCAN", "starting_structure": "a calculated one from the Materials Project"}, "ground_state": {"method": "r²SCAN", "program": "dft", "energy_above_hull_meV_per_atom": 0, "magnetic_order": "none"}, "notes_on_the_results": {"notes": ["Without the coupling, the valence edge at X has three levels within 173 meV. With it, the second pair of levels there lies 709 meV lower than the first, and the third 821 meV lower. That fits one threefold level which the crystal field has split, with a split-off energy of 753 meV, though the levels' orbitals weren't examined. The coupling has the reverse of its sign in p orbitals, so papers often give this energy a minus sign.", "Without the coupling, the conduction edge isn't a threefold level that lies clear of the other bands, so it gets no split-off energy."]}, "run_times": {"this_property": ["r²SCAN+SOC single point with band energies (10 atoms, 4×4×4 k-mesh, with a search for the band edges over many further k-points): 4 s on 16 vCPUs (Intel Xeon)."]}}